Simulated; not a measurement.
{"formula": "Li3UTe4", "space_group": "P2/c", "property": "orbital make-up of the electronic states", "method": {"name": "r²SCAN+rVV10, with Löwdin's projections of the states", "program": "our DFT code", "known_error": "In our tests on 61 crystals, our DFT code and VASP agreed within 0.05 eV on a centre and 1 point on a share nine times in ten, but another choice of orbitals often changes a share by 10 to 60% of itself, and typically moves a centre by 0.1 eV, or by 0.3 for an early metal's d and 0.7 for a metal's p."}, "notes": ["Our DFT code projects the states on free atoms' orbitals, made orthogonal by Löwdin's method, and our own script averages over energy, so counts and shares are approximate.", "A shell's centre is the mean energy of the middle 80% of its filled states, over all its element's atoms, and its marks are the means around their 10% and 90% points. Its count includes its share of the bonds, so a formally empty shell has one too.", "Energies are from the valence-band top, and states are counted down to −12 eV, or −17 for U 6d, Te 5s and Te 5p. A shell may have gaps between its marks, so its centre is a mean and needn't be a level. Weight in a distant band can pull a mark far out, and the centre too.", "In reality the 5f states of U are much changed by spin–orbit coupling and by correlation, which are left out, so their figures are only a rough guide.", "The shares of the highest filled and the lowest empty state are means over any states that are degenerate with them. Those within 0.3 eV can differ, since a flatter band nearby can outweigh that state.", "The rest of the states lies in shells that aren't named, such as most elements' outer s, or in no orbital, as between the atoms. Most metals' empty p shells aren't projected on, so their neighbours' counts and shares take in part of that weight.", "The d shell of U is wide enough to take in part of the neighbours' states, so its weight in the filled states can be too high.", "These states are calculated without spin–orbit coupling, which would split Te 5p.", "The remaining notes are on the crystal's structure and ground state.", "A partly filled 5f shell has several states in r²SCAN, and a calculation can end in one that is up to 0.1 eV per atom above the lowest, with another gap and another ranking of the magnetic orders.", "The ground state's moments on uranium are the spins alone, without the orbital moments that spin–orbit coupling brings. The real moments on uranium, and their order, may be quite different, or they may vanish.", "With moments on an open 5f shell, the gap in r²SCAN+rVV10 was typically one to two thirds of HSE06's in our tests, both without spin–orbit coupling, which may narrow them.", "r²SCAN+rVV10 can choose the wrong magnetic order, or give one to a crystal that really has none."], "caution": "The crystal's structure or ground state is in some doubt; see the notes after the results.", "structure": {"cell": {"a": 7.314, "b": 8.528, "c": 7.408, "beta": 110.04}, "sites": [["Li", "2e", 0, 0.1175, 0.25], ["Li", "2e", 0, 0.6364, 0.25], ["Li", "2f", 0.5, 0.8843, 0.25], ["U", "2f", 0.5, 0.3579, 0.25], ["Te", "4g", 0.243, 0.124, 0.0045], ["Te", "4g", 0.2548, 0.3822, 0.501]], "relaxed_in": "r²SCAN+rVV10", "starting_structure": "a calculated one from the Alexandria database"}, "values": {"filled_shells": {"U 6d": {"electrons_per_atom": 2.7, "centre_eV": null, "lower_mark_eV": null, "upper_mark_eV": -1.1}, "U 5f": {"electrons_per_atom": 2.9, "centre_eV": -0.85, "lower_mark_eV": -1.8, "upper_mark_eV": -0.5}, "Te 5s": {"electrons_per_atom": 1.7, "centre_eV": -10.19, "lower_mark_eV": -10.7, "upper_mark_eV": -8.9}, "Te 5p": {"electrons_per_atom": 4.6, "centre_eV": -1.78, "lower_mark_eV": -3.2, "upper_mark_eV": -0.5}}, "shares_within_0.3_eV_of_the_valence_band_top_percent": {"Te 5p": 85, "U 5f": 10, "U 6d": 2, "the rest": 2}, "shares_within_0.3_eV_of_the_conduction_band_bottom_percent": {"U 5f": 68, "Te 5p": 26, "U 6d": 3, "Te 5s": 1, "the rest": 2}, "shares_of_the_highest_filled_state_percent": {"Te 5p": 92, "U 5f": 5, "U 6d": 2, "the rest": 1}, "shares_of_the_lowest_empty_state_percent": {"U 5f": 76, "Te 5p": 16, "U 6d": 5, "Te 5s": 1, "the rest": 2}}, "ground_state": {"method": "r²SCAN+rVV10", "program": "our DFT code", "energy_above_hull_meV_per_atom": 70, "magnetic_order": "antiferromagnetic", "kind_of_order_is_decided_in_this_method": false}, "notes_on_the_results": {"notes": ["Part of U 6d lies far down, among the s bands, which pull its lower mark down to −10.3 eV, and can pull its centre too, which comes out at −3.27 eV, so neither is given as a value.", "The remaining notes are on the crystal's structure and ground state.", "The ground state's band edges weren't searched for again with spin–orbit coupling, so its gap with that may be too wide.", "Its orders lie further apart than couplings of spins could put them, mostly by their fillings of the 5f orbitals, so the order is in doubt."]}, "run_times": {"this_property": ["Our DFT code, r²SCAN+rVV10 single point with density of states (32 atoms, 45 k-points, 288-point k-mesh for the density of states, spin-polarised): 9.9 min on 16 vCPUs (Intel Xeon)."]}}